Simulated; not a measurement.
{"formula": "YAuP2", "space_group": "P4/nmm", "property": "relaxed structure and formation energy", "method": {"name": "r²SCAN", "program": "dft", "known_error": "On compounds other than oxides and halides in our tests, it missed measured formation enthalpies by 0.06 eV per atom and volumes by 1.6% on average. Its competing phases and elements may have used any of our builds. Put on one zero, their energies agreed within 0.13 meV per atom in nine of ten, but about one magnetic run in fifty ended in another state."}, "notes": ["A learned potential took the relaxation's first steps, and DFT finished it. No distortion of lower symmetry was looked for, except any that an order of spins or orbitals brings, so the crystal may be unstable against one.", "The values with spin–orbit coupling rest on a further run, with no atom moved. All the others leave it out.", "The hull is built from a list of measured and predicted phases of these elements, in the same method. Most of those were relaxed by a learned potential and then loosely by DFT, which in a few left the potential's cell as it was.", "In our tests the cohesive energies of 22 transition metals missed by 0.4 eV per atom on average, and a compound carries its elements' errors in proportion.", "The states at the Fermi level are averaged over about 0.1 eV.", "A label such as P1 counts that element's sites, in the structure's order.", "The formation energy is relative to hcp Y (ferromagnetic in r²SCAN, unlike the real metal; the moments lower that metal by about 40 meV per Y atom), fcc Au and black P (measured enthalpies usually start from red P or else from white P, which lies higher).", "Our list of phases has no other structure of this formula, so none was compared."], "structure": {"origin_choice": 2, "cell": {"a": 3.859, "c": 10.119}, "sites": [["Y", "2c", 0.25, 0.25, 0.2772], ["Au", "2a", 0.75, 0.25, 0], ["P", "2b", 0.75, 0.25, 0.5], ["P", "2c", 0.25, 0.25, 0.8134]], "relaxed_in": "r²SCAN", "before_relaxation": {"source": "a guess, made by putting other elements into another crystal's structure, and relaxing or resizing it with learned potentials", "space_group": "P4/nmm", "origin_choice": 2, "cell": {"a": 3.89, "c": 10.036}, "sites": [["Y", "2c", 0.25, 0.25, 0.2775], ["Au", "2a", 0.75, 0.25, 0], ["P", "2b", 0.75, 0.25, 0.5], ["P", "2c", 0.25, 0.25, 0.8168]]}}, "values": {"formation_energy_eV_per_atom": -0.772, "energy_above_hull_meV_per_atom": 242, "cohesive_energy_eV_per_atom": 4.35, "band_gap_eV": 0.0, "states_at_fermi_level_per_eV_per_atom": 0.21, "unenhanced_sommerfeld_coefficient_mJ_per_K2_per_mol_of_atoms": 0.5, "density_g_per_cm3": 7.66, "volume_Å3_per_atom": 18.84, "magnetic_order": "none", "formation_energy_with_spin_orbit_eV_per_atom": -0.777, "band_gap_with_spin_orbit_eV": 0.0, "states_at_fermi_level_with_spin_orbit_per_eV_per_atom": 0.22, "dimensions_of_bonding": 3, "is_polar": false, "nearest_neighbours_Å": {"Au–P": 2.7, "P–P": 2.73, "Y–P": 2.88}, "neighbours": {"Y": "8 P (4 at 2.88 and 4 at 2.97 Å) and 4 Au at 3.40 Å", "Au": "4 P at 2.70 Å, 4 Au at 2.73 Å and 4 Y at 3.40 Å [AuP₄ tetrahedron, angles 91 to 119°]", "P1": "4 P at 2.73 Å and 4 Y at 2.97 Å", "P2": "4 Au at 2.70 Å and 4 Y at 2.88 Å"}, "shortest_distances_of_other_pairs_Å": {"Y–Y": 3.86}, "lowest_mixture_of_other_formulas": [{"formula": "AuP", "space_group": "Imma", "share_of_atoms": 0.5, "formation_energy_eV_per_atom": -0.157, "structure_is_from": "Alexandria"}, {"formula": "YP", "space_group": "Fm-3m", "share_of_atoms": 0.5, "formation_energy_eV_per_atom": -1.872, "structure_is_from": "the Materials Project"}], "energy_above_that_mixture_meV_per_atom": 242}, "notes_on_the_results": {"notes": ["Through its 8 P, Y shares faces with 4 Y, edges with 4 Y and 4 Au, and corners with 4 Y and 8 Au. Through its 4 P, Au shares edges with 4 Y and 4 Au, and corners with 8 Y and 4 Au (Au–P–Au 91°).", "The relaxed crystal is itself among the listed phases, one built by analogy with a form of YCuP₂.", "No lower state came from starting with parallel spins.", "Its electrons could fill whole bands, but these overlap the next by at least 1.01 eV."]}, "run_times": {"relaxation_and_ground_state": ["The learned potential PET-MAD, first guess at the structure, which DFT may not use (8 atoms): 10 s on 4 vCPUs (AMD EPYC).", "r²SCAN single point, 5 runs (8 atoms): from 9 s (256 k-points, light settings) to 15 s (256 k-points, spin-polarised, light settings) on 4 vCPUs (Intel Xeon), summing to 65 s.", "r²SCAN relaxation (8 atoms, 256 k-points, 5 steps): 29 s on 4 vCPUs (Intel Xeon).", "r²SCAN single point with band energies (8 atoms, 294 k-points, bands at 156 k-points): 19 s on 4 vCPUs (Intel Xeon).", "r²SCAN single point with density of states (8 atoms, 128 k-points, 1,024-point k-mesh for the density of states): 20 s on 4 vCPUs (Intel Xeon).", "r²SCAN+SOC single point with density of states (8 atoms, 128 k-points, 1,024-point k-mesh for the density of states): 17 s on 16 vCPUs (Intel Xeon).", "Together these used 14 vCPU-minutes."]}}